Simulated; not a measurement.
{"formula": "AgAlGeSe4", "space_group": "I-4", "property": "refractive index and optical absorption", "method": {"name": "r²SCAN+rVV10 by independent particles, moved to HSE06's gap, without excitons, local fields, phonons or spin–orbit coupling", "program": "dft", "known_error": "In our tests on 54 crystals with direct gaps over 1.2 eV, it missed the refractive index measured below the gap by 3% on average, while Abbe numbers were about a quarter too high, and absorption near the edge was often only half the measured."}, "notes": ["The onsets share the error of HSE06's gap. In our tests on 80 compounds of Cu or Ag, HSE06 missed the measured gap by 0.35 eV on average, and was usually too narrow.", "The remaining notes are on the crystal's structure and ground state.", "r²SCAN+rVV10 puts Cu's and Ag's filled d levels too high, so such a compound's gap is typically 0.6 to 1.1 eV too narrow, and can close."], "values": {"refractive_index_at_long_wavelengths": 2.64, "electronic_permittivity": 6.98, "refractive_index_at_589_nm": 2.92, "refractive_index_at_589_nm_by_polarisation": {"across c": 2.93, "along c": 2.89}, "birefringence_at_long_wavelengths": 0.025, "birefringence_at_589_nm": 0.04, "abbe_number": null, "onset_of_direct_absorption_at_1_per_μm_eV": 2.54, "onset_above_band_gap_eV": 0.08, "onset_of_direct_absorption_at_10_per_μm_eV": 2.82, "direct_absorption_at_589_nm_per_μm": 0, "efficiency_of_an_ideal_solar_cell_0.5_μm_thick_by_direct_absorption_percent": 11.1}, "structure": {"cell": {"a": 5.79, "c": 10.365}, "sites": [["Ag", "2a", 0, 0, 0], ["Al", "2c", 0, 0.5, 0.25], ["Ge", "2b", 0, 0, 0.5], ["Se", "8g", 0.223, 0.2377, 0.6389]], "relaxed_in": "r²SCAN+rVV10", "starting_structure": "a calculated one, made by putting other elements into a structure from the Materials Project or the Crystallography Open Database and relaxing it with the learned potential PET-OMat"}, "ground_state": {"method": "r²SCAN+rVV10", "program": "dft", "energy_above_hull_meV_per_atom": 0, "magnetic_order": "none"}, "notes_on_the_results": {"notes": ["Every transition is moved up by 0.56 eV, which makes the least direct gap 2.51 eV, as in HSE06. The band gap in HSE06 is 2.46 eV, and without phonons nothing is absorbed between the two.", "The transition across r²SCAN+rVV10's least direct gap, at Γ, is allowed: its Kane energy 2|p|²/m is 6.40 eV, as a mean over polarisations (9.6 across c and 0.00 along c). That is summed over the 2 transitions within about 0.03 eV of the lowest.", "Some polarisation reaches 1 per μm at 2.53 eV, and at 2.72 eV all of them do, a spread of 0.19 eV. By axis, it is first reached at 2.53 eV across c and 2.72 eV along c.", "Up to 10 eV, the mean ε₂, smoothed, has peaks of 7.6 at 3.2 eV, 9.6 at 5.4 eV and 9.2 at 7.0 eV.", "The mean index rises by 0.3884 from 656 to 486 nm, for an Abbe number of 4.9, which doesn't count, since the crystal absorbs at or near those wavelengths.", "Sunlight (AM1.5G) offers 6.7 mA/cm² above the band gap of 2.46 eV, of which a film 500 nm thick on a mirror, with no reflection at its front, absorbs 5.6. With only the radiative loss of a perfect absorber with that gap, a film's efficiency would be 11.1%."]}, "run_times": {"this_property": ["HSE06 single point with band energies (7 atoms, 4×4×4 k-mesh, bands at 4 k-points): 39 s on 16 vCPUs (AMD EPYC).", "r²SCAN+rVV10 single point with independent-particle optics, 2 runs (7 atoms, 5×5×5 k-mesh): 30 s (1 k-point for the optics, 13 empty bands) and 2.4 min (33 empty bands) on 4 vCPUs (AMD EPYC).", "Together these used 22 vCPU-minutes."]}}